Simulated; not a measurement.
{"formula": "ErNi4P2", "space_group": "P4_2/mnm", "property": "relaxed structure and formation energy", "method": {"name": "r²SCAN", "program": "our DFT code", "known_error": "On compounds of trivalent lanthanides with 4f in the core in our tests, it missed measured volumes by 1.5% and five formation enthalpies by 0.1 eV per atom on average. Its competing phases and elements may have used any of our builds. Put on one zero, their energies agreed within 0.13 meV per atom in nine of ten, but about one magnetic run in fifty ended in another state."}, "notes": ["A learned potential took the relaxation's first steps, and DFT finished it. No distortion of lower symmetry was looked for, except any that an order of spins or orbitals brings, so the crystal may be unstable against one.", "The hull is built from a list of measured and predicted phases of these elements, in the same method. Most of those were relaxed by a learned potential and then loosely by DFT, which in a few left the potential's cell as it was.", "The states at the Fermi level are averaged over about 0.1 eV.", "Our list of phases has no other structure of this formula, so none was compared.", "Er is calculated as trivalent, with its 4f electrons held in the core, so their moment and levels are left out. Its PAW file is pslibrary's, regenerated with an added f projector that was set by agreement with VASP.", "Holding 4f in the core leaves false steps in formation energy from one lanthanide to the next. The energy above the hull mostly cancels these steps. A frozen 4f shell overstates the lanthanides' contraction."], "values": {"formation_energy_eV_per_atom": -0.882, "energy_above_hull_meV_per_atom": 0, "band_gap_eV": 0.0, "states_at_fermi_level_per_eV_per_atom": 0.69, "unenhanced_sommerfeld_coefficient_mJ_per_K2_per_mol_of_atoms": 1.63, "density_g_per_cm3": 8.77, "volume_Å3_per_atom": 12.54, "magnetic_order_without_4f_moments": "none", "dimensions_of_bonding": 3, "is_polar": false, "nearest_neighbours_Å": {"Ni–P": 2.28, "Er–P": 2.78}, "neighbours": {"Er": "6 P (2 at 2.78 and 4 at 2.82 Å), 12 Ni (8 at 3.01 and 4 at 3.15 Å) and 2 Er at 3.56 Å [ErP₆ octahedron, angles 78 to 102°]", "Ni": "3 P at 2.28 Å, 6 Ni (1 at 2.50, 4 at 2.55 and 1 at 2.59 Å) and 3 Er (2 at 3.01 and 1 at 3.15 Å)", "P": "6 Ni at 2.28 Å and 3 Er (1 at 2.78 and 2 at 2.82 Å)"}, "lowest_mixture_of_other_formulas": [{"formula": "Er2Ni7P4", "space_group": "Pmn2_1", "share_of_atoms": 0.929, "formation_energy_eV_per_atom": -0.95, "structure_is_by_analogy": true}, {"formula": "Ni", "share_of_atoms": 0.071}], "energy_above_that_mixture_meV_per_atom": -1}, "structure": {"cell": {"a": 7.028, "c": 3.556}, "sites": [["Er", "2a", 0, 0, 0], ["Ni", "8i", 0.1646, 0.5835, 0], ["P", "4f", 0.2795, 0.2795, 0]], "relaxed_in": "r²SCAN", "before_relaxation": {"source": "a calculated one from the Materials Project", "space_group": "P4_2/mnm", "cell": {"a": 7.031, "c": 3.547}, "sites": [["Er", "2a", 0, 0, 0], ["Ni", "8i", 0.1644, 0.5837, 0], ["P", "4f", 0.2796, 0.2796, 0]]}}, "notes_on_the_results": {"notes": ["Through its 6 P, Er shares edges with 2 Er and 12 Ni, and corners with 8 Er (Er–P–Er 141°) and 12 Ni. Through its 3 P, Ni shares edges with 3 Er and 1 Ni, and corners with 3 Er and 13 Ni (Ni–P–Ni 68 to 145°).", "The formation energy is relative to hcp Er (taken without spin, though weak 5d moments would lower that metal by about 20 meV per atom in r²SCAN with 4f frozen), ferromagnetic fcc Ni and black P (measured enthalpies usually start from red P or else from white P, which lies higher).", "The relaxed crystal is itself among the listed phases, one from the Materials Project, and the Materials Project or the COD lists a sample in its space group.", "No lower state came from starting with parallel or opposed spins."]}, "run_times": {"relaxation_and_ground_state": ["The learned potential PET-OMat, first guess at the structure, which DFT may not use (14 atoms): 7 s on 4 vCPUs (AMD EPYC).", "Our DFT code, r²SCAN single point, 12 runs (14 atoms): from 16 s (180 k-points, light settings) to 56 s (180 k-points, spin-polarised, light settings) on 4 vCPUs (AMD EPYC), summing to 6.2 min.", "Our DFT code, r²SCAN single point (28 atoms, 96 k-points, spin-polarised, light settings): 32 s on 16 vCPUs (AMD EPYC).", "Our DFT code, r²SCAN relaxation (14 atoms, 216 k-points, 5 steps): 11 s on 16 vCPUs (AMD EPYC).", "Our DFT code, r²SCAN single point with band energies (14 atoms, 252 k-points, bands at 138 k-points): 12 s on 16 vCPUs (AMD EPYC).", "Together these used 40 vCPU-minutes."]}}